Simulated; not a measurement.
{"formula": "FeSi3", "space_group": "P2_1/m", "property": "relaxed structure and formation energy", "method": {"name": "r²SCAN", "program": "dft", "known_error": "On alloys and other crystals with few anions or none in our tests, it missed measured formation enthalpies by 0.05 eV per atom and volumes by 1.5% on average. Its competing phases and elements may have used one too. Put on one zero, their energies agreed within 0.13 meV per atom in nine of ten, but about one magnetic run in fifty ended in another state."}, "notes": ["A learned potential took the relaxation's first steps, and DFT finished it. No distortion of lower symmetry was looked for, except any that an order of spins or orbitals brings, so the crystal may be unstable against one.", "The hull is built from a list of measured and predicted phases of these elements, in the same method. Most of those were relaxed by a learned potential and then loosely by DFT, which in a few left the potential's cell as it was.", "In our tests the cohesive energies of 22 transition metals missed by 0.4 eV per atom on average, and a compound carries its elements' errors in proportion.", "The states at the Fermi level are averaged over about 0.1 eV.", "A label such as Si1 counts that element's sites, in the structure's order.", "The formation energy is relative to ferromagnetic bcc Fe and diamond Si.", "Our list of phases has no other structure of this formula, so none was compared.", "r²SCAN puts the magnetic metals Cr, Fe and Co too low in energy beside many of their compounds, so one that has been made can seem unstable, most of all where that element is among its competing phases. In our tests, the formation energies of CoSb, Co₂P, Zr₂Co, HfCo₂, FeGe, FeSi and Cr₃Si lay about 0.1 to 0.2 eV per atom above measured ones, but those of Pt's alloys with Cr or Fe (CrPt₃, FePt, FePt₃ and Fe₃Pt) lay about as far below."], "values": {"formation_energy_eV_per_atom": -0.086, "energy_above_hull_meV_per_atom": 127, "cohesive_energy_eV_per_atom": 4.75, "band_gap_eV": 0.0, "states_at_fermi_level_per_eV_per_atom": 0.13, "unenhanced_sommerfeld_coefficient_mJ_per_K2_per_mol_of_atoms": 0.31, "density_g_per_cm3": 4.27, "volume_Å3_per_atom": 13.62, "magnetic_order": "none", "dimensions_of_bonding": 3, "is_polar": false, "nearest_neighbours_Å": {"Fe–Si": 2.24}, "neighbours": {"Fe": "8 Si at 2.24 to 2.40 Å and 2 Fe at 2.68 Å", "Si1": "3 Fe (2 at 2.30 and 1 at 2.40 Å) and 6 Si at 2.39 to 2.76 Å", "Si2": "1 Fe at 2.31 Å and 5 Si (1 at 2.39, 2 at 2.44 and 2 at 2.75 Å)", "Si3": "4 Fe (1 at 2.24, 1 at 2.27 and 2 at 2.37 Å) and 5 Si (2 at 2.42, 1 at 2.62 and 2 at 2.76 Å)"}, "lowest_mixture_of_other_formulas": [{"formula": "FeSi2", "space_group": "Cmce", "share_of_atoms": 0.75, "formation_energy_eV_per_atom": -0.284, "structure_is_from": "the Materials Project"}, {"formula": "Si", "share_of_atoms": 0.25}], "energy_above_that_mixture_meV_per_atom": 127}, "structure": {"cell": {"a": 4.457, "b": 3.864, "c": 6.332, "beta": 92.26}, "sites": [["Fe", "2e", 0.149, 0.25, 0.1064], ["Si", "2e", 0.0131, 0.25, 0.7363], ["Si", "2e", 0.3468, 0.25, 0.4491], ["Si", "2e", 0.6493, 0.25, 0.052]], "relaxed_in": "r²SCAN", "before_relaxation": {"source": "a calculated one from the Alexandria database", "space_group": "P2_1/m", "cell": {"a": 4.491, "b": 3.898, "c": 6.332, "beta": 91.98}, "sites": [["Fe", "2e", 0.1478, 0.25, 0.1064], ["Si", "2e", 0.0111, 0.25, 0.7328], ["Si", "2e", 0.351, 0.25, 0.4486], ["Si", "2e", 0.6478, 0.25, 0.0566]]}}, "notes_on_the_results": {"notes": ["No lower state came from starting with parallel or opposed spins.", "It has no gap, as the valence and conduction bands overlap, by at least 0.48 eV."]}, "run_times": {"relaxation_and_ground_state": ["The learned potential PET-OMat, first guess at the structure, which DFT may not use (8 atoms): 8 s on 4 vCPUs (Intel Xeon).", "r²SCAN single point, 22 runs: from 5 s (8 atoms, 72 k-points, spin-polarised) to 33 s (16 atoms, 200 k-points, spin-polarised, light settings) on 4 vCPUs, summing to 6.9 min.", "r²SCAN relaxation (8 atoms, 336 k-points, 8 steps): 11 s on 4 vCPUs (AMD EPYC 9R45).", "r²SCAN single point with band energies, 3 runs (8 atoms, 420 k-points): from 6 s (bands at 25 k-points) to 15 s (bands at 543 k-points) on 4 vCPUs, summing to 29 s.", "r²SCAN single point with band energies (8 atoms, 420 k-points, bands at 1,847 k-points): 11 s on 16 vCPUs (AMD EPYC).", "Together these used 34 vCPU-minutes."]}}